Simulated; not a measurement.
{"formula": "Ni3Mn3S8", "space_group": "R-3m", "property": "relaxed structure and formation energy", "method": {"name": "r²SCAN", "program": "dft", "known_error": "On magnetic metals in our tests, it missed measured formation enthalpies by 0.08 eV per atom and volumes by 2% on average. Its competing phases and elements may have used any of our builds. Put on one zero, their energies agreed within 0.13 meV per atom in nine of ten, but about one magnetic run in fifty ended in another state."}, "notes": ["A learned potential took the relaxation's first steps, and DFT finished it. No distortion of lower symmetry was looked for, except any that an order of spins or orbitals brings, so the crystal may be unstable against one.", "The hull is built from a list of measured and predicted phases of these elements, in the same method. Most of those were relaxed by a learned potential and then loosely by DFT, which in a few left the potential's cell as it was.", "In our tests the cohesive energies of 22 transition metals missed by 0.4 eV per atom on average, and a compound carries its elements' errors in proportion.", "The states at the Fermi level are averaged over about 0.1 eV.", "A label such as Ni1 counts that element's sites, in the structure's order.", "Our list of phases has no other structure of this formula, so none was compared.", "Without a U, r²SCAN can turn an insulating sulfide or selenide with moments into a metal, as r²SCAN did GaV₄S₈ in our tests, though most such metals had no gap in HSE06 either.", "r²SCAN can give a metal moments that are too large, or that the real one lacks, and can choose the wrong order."], "values": {"formation_energy_eV_per_atom": -0.719, "energy_above_hull_meV_per_atom": 20, "cohesive_energy_eV_per_atom": 4.1, "band_gap_eV": 0.0, "states_at_fermi_level_per_eV_per_atom": 0.41, "unenhanced_sommerfeld_coefficient_mJ_per_K2_per_mol_of_atoms": 0.96, "density_g_per_cm3": 4.41, "volume_Å3_per_atom": 16.08, "magnetic_order": "ferrimagnetic", "kind_of_order_is_decided_in_this_method": true, "net_moment_μB_per_formula_unit": 7.18, "dimensions_of_bonding": 3, "is_polar": false, "nearest_neighbours_Å": {"Ni–S": 2.18, "Mn–S": 2.37}, "neighbours": {"Ni1": "6 S at 2.34 Å [NiS₆ octahedron]", "Ni2": "4 S at 2.18 Å [NiS₄ tetrahedron]", "Mn": "6 S at 2.37 Å [MnS₆ octahedron, angles 86 to 94°]", "S1": "1 Ni at 2.18 Å and 3 Mn at 2.37 Å", "S2": "2 Ni at 2.18 and 2.34 Å and 2 Mn at 2.37 Å"}, "shortest_distances_of_other_pairs_Å": {"Mn–Mn": 3.41, "Ni–Mn": 3.42}, "lowest_mixture_of_other_formulas": [{"formula": "MnS", "space_group": "F-43m", "share_of_atoms": 0.429, "formation_energy_eV_per_atom": -1.12, "structure_is_from": "the Materials Project"}, {"formula": "NiS2", "space_group": "Pa-3", "share_of_atoms": 0.321, "formation_energy_eV_per_atom": -0.429, "structure_is_from": "the Materials Project"}, {"formula": "Ni3S4", "space_group": "Fd-3m", "share_of_atoms": 0.25, "formation_energy_eV_per_atom": -0.484, "structure_is_from": "the Materials Project"}], "energy_above_that_mixture_meV_per_atom": 20}, "structure": {"cell": {"a": 6.821, "c": 16.761}, "sites": [["Ni", "3a", 0, 0, 0], ["Ni", "6c", 0, 0, 0.3759], ["Mn", "9d", 0.5, 0, 0.5], ["S", "6c", 0, 0, 0.2458], ["S", "18h", 0.1582, 0.8418, 0.084]], "relaxed_in": "r²SCAN", "before_relaxation": {"source": "a calculated one from the Alexandria database", "space_group": "R-3m", "cell": {"a": 6.696, "c": 16.85}, "sites": [["Ni", "3a", 0, 0, 0], ["Ni", "6c", 0, 0, 0.3744], ["Mn", "9d", 0.5, 0, 0.5], ["S", "6c", 0, 0, 0.2446], ["S", "18h", 0.1574, 0.8426, 0.0852]]}}, "notes_on_the_results": {"notes": ["Through its 6 S, Ni1 shares edges with 6 Mn, and corners with 6 Ni (Ni–S–Ni 124°). Through its 4 S, Ni2 shares corners with 3 Ni (Ni–S–Ni 124°) and 9 Mn. Through its 6 S, Mn shares edges with 2 Ni and 4 Mn, and corners with 6 Ni.", "The formation energy is relative to ferromagnetic fcc Ni, antiferromagnetic δ-Mn (lower in r²SCAN than its usual form) and orthorhombic S₈.", "The MnS in the mixture lies 45 meV per atom below its usual form, which is in space group Fm-3m (COD 9008675).", "The relaxed crystal is itself among the listed phases, one from Alexandria."]}, "run_times": {"relaxation_and_ground_state": ["The learned potential PET-OMat, first guess at the structure, which DFT may not use (14 atoms): 15 s on 4 vCPUs (AMD EPYC).", "r²SCAN single point (14 atoms, 50 k-points, spin-polarised): 37 s on 4 vCPUs (AMD EPYC).", "r²SCAN relaxation, 3 runs (spin-polarised): from 19 s (14 atoms, 6×6×6 k-mesh, 6 steps) to 48 s (28 atoms, 108 k-points, 5 steps) on 16 vCPUs (AMD EPYC), summing to 1.9 min.", "r²SCAN single point, 25 runs (spin-polarised): from 7 s (14 atoms, 6×6×6 k-mesh, light settings) to 69 s (28 atoms, 108 k-points, light settings) on 16 vCPUs (AMD EPYC), summing to 12 min.", "r²SCAN single point with band energies (14 atoms, 432 k-points, bands at 111 k-points, spin-polarised): 28 s on 16 vCPUs (AMD EPYC).", "Together these used 3.8 vCPU-hours."]}}